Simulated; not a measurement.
{"formula": "Pd4SnSb", "space_group": "C2/m", "property": "relaxed structure and formation energy", "method": {"name": "r²SCAN", "program": "dft", "known_error": "On alloys and other crystals with few anions or none in our tests, it missed measured formation enthalpies by 0.05 eV per atom and volumes by 1.5% on average. Its competing phases and elements may have used any of our builds. Put on one zero, their energies agreed within 0.13 meV per atom in nine of ten, but about one magnetic run in fifty ended in another state."}, "notes": ["A learned potential took the relaxation's first steps, and DFT finished it. No distortion of lower symmetry was looked for, except any that an order of spins or orbitals brings, so the crystal may be unstable against one.", "The values with spin–orbit coupling rest on a further run, with no atom moved. All the others leave it out.", "The hull is built from a list of measured and predicted phases of these elements, in the same method. Most of those were relaxed by a learned potential and then loosely by DFT, which in a few left the potential's cell as it was.", "In our tests the cohesive energies of 22 transition metals missed by 0.4 eV per atom on average, and a compound carries its elements' errors in proportion.", "The states at the Fermi level are averaged over about 0.1 eV.", "A label such as Pd1 counts that element's sites, in the structure's order.", "The formation energy is relative to fcc Pd (ferromagnetic in r²SCAN, unlike the real metal; the moments lower that metal by about 10 meV per Pd atom), grey Sn and rhombohedral Sb.", "r²SCAN puts grey tin, the reference for Sn, about 0.1 eV per atom too far below white tin, the metal (against the real difference in Mehl et al., arXiv:2010.07168). So a metal's formation energy can be about 0.1 eV too high for each Sn atom, as our fit to measured intermetallics also finds, with a wide scatter. That changes its energy above the hull only where elemental Sn is a competing phase."], "values": {"formation_energy_eV_per_atom": -0.425, "energy_above_hull_meV_per_atom": 63, "cohesive_energy_eV_per_atom": 4.13, "band_gap_eV": 0.0, "states_at_fermi_level_per_eV_per_atom": 0.43, "unenhanced_sommerfeld_coefficient_mJ_per_K2_per_mol_of_atoms": 1.02, "density_g_per_cm3": 10.4, "volume_Å3_per_atom": 17.73, "magnetic_order": "none", "formation_energy_with_spin_orbit_eV_per_atom": -0.416, "band_gap_with_spin_orbit_eV": 0.0, "states_at_fermi_level_with_spin_orbit_per_eV_per_atom": 0.44, "dimensions_of_bonding": 3, "is_polar": false, "nearest_neighbours_Å": {"Pd–Sb": 2.66, "Pd–Sn": 2.71}, "neighbours": {"Pd1": "3 Sb (1 at 2.71 and 2 at 2.76 Å), 1 Sn at 2.71 Å and 7 Pd at 2.84 to 3.11 Å", "Pd2": "1 Sb at 2.66 Å, 3 Sn (1 at 2.71 and 2 at 2.76 Å) and 7 Pd at 2.86 to 3.11 Å", "Sn": "8 Pd (4 at 2.71 and 4 at 2.76 Å)", "Sb": "8 Pd (2 at 2.66, 2 at 2.71 and 4 at 2.76 Å)"}, "shortest_distances_of_other_pairs_Å": {"Sn–Sb": 3.66}, "lowest_mixture_of_other_formulas": [{"formula": "Pd6Sn2Sb", "space_group": "P-62m", "share_of_atoms": 0.75, "formation_energy_eV_per_atom": -0.501, "structure_is_from": "OQMD"}, {"formula": "Pd2Sb", "space_group": "Cmc2_1", "share_of_atoms": 0.25, "formation_energy_eV_per_atom": -0.446, "structure_is_from": "the Materials Project"}], "energy_above_that_mixture_meV_per_atom": 63}, "structure": {"cell": {"a": 8.096, "b": 4.645, "c": 5.657, "beta": 90.69}, "sites": [["Pd", "4i", 0.1728, 0, 0.5929], ["Pd", "4i", 0.3296, 0, 0.0942], ["Sn", "2a", 0, 0, 0], ["Sb", "2d", 0, 0.5, 0.5]], "relaxed_in": "r²SCAN", "before_relaxation": {"source": "a calculated one from the Alexandria database", "space_group": "C2/m", "cell": {"a": 8.196, "b": 4.708, "c": 5.63, "beta": 90.75}, "sites": [["Pd", "4i", 0.1733, 0, 0.5892], ["Pd", "4i", 0.3294, 0, 0.0907], ["Sn", "2a", 0, 0, 0], ["Sb", "2d", 0, 0.5, 0.5]]}}, "notes_on_the_results": {"notes": ["Another structure of this formula, one from Alexandria in space group Pnma, lies 50 meV per atom below the crystal. That structure has a formation energy of −0.475 eV per atom and 17.2 Å³ per atom, and is listed with 24 atoms in its primitive cell. On its own mesh of k-points, that structure's gap is zero in r²SCAN.", "No lower state came from starting with parallel spins."]}, "run_times": {"relaxation_and_ground_state": ["The learned potential PET-MAD, first guess at the structure, which DFT may not use (6 atoms): 20 s on 4 vCPUs (Intel Xeon).", "r²SCAN single point, 5 runs (6 atoms): from 11 s (84 k-points, spin-polarised) to 28 s (847 k-points) on 4 vCPUs (AMD EPYC), summing to 87 s.", "r²SCAN relaxation, 2 runs (6 atoms, 6 steps): 11 s (360 k-points) and 16 s (847 k-points) on 16 vCPUs (AMD EPYC).", "r²SCAN single point with band energies (6 atoms, 480 k-points, bands at 514 k-points): 11 s on 16 vCPUs (AMD EPYC).", "r²SCAN single point with density of states (6 atoms, 196 k-points, 1,568-point k-mesh for the density of states): 6 s on 16 vCPUs (AMD EPYC).", "r²SCAN+SOC single point with density of states (6 atoms, 196 k-points, 1,568-point k-mesh for the density of states): 24 s on 16 vCPUs (AMD EPYC).", "Together these used 25 vCPU-minutes."]}}